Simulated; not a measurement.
{"formula": "Zr4Ga2CN", "space_group": "P-3m1", "property": "electric field gradients and quadrupole couplings", "method": {"name": "r²SCAN", "program": "dft", "known_error": "In our tests on 74 crystals, 83 quadrupole couplings of various elements lay typically 10% from the measured ones, and within 25% four times in five, though small ones can be far off."}, "notes": ["The gradients are for atoms at rest. Vzz is the tensor's principal value of largest size. A coupling is the size of eQVzz/h, for the isotope's tabulated quadrupole moment Q (Stone, IAEA, INDC(NDS)-0833, 2021). A site's number counts its element's sites in the structure's order.", "At Zr1, Zr2, C and N, a coarser mesh of k-points may change the gradient by up to a quarter, or by 0.04 × 10²¹ V/m² where it is small."], "structure": {"cell": {"a": 3.308, "c": 13.979}, "sites": [["Zr", "2d", "1/3", "2/3", 0.0907], ["Zr", "2d", "1/3", "2/3", 0.4114], ["Ga", "2d", "1/3", "2/3", 0.7477], ["C", "1a", 0, 0, 0], ["N", "1b", 0, 0, 0.5]], "relaxed_in": "r²SCAN", "starting_structure": "a calculated one from the Open Quantum Materials Database"}, "values": {"sites": {"Zr1": {"Vzz_1e21_V_per_m2": 3.89, "asymmetry": 0.0, "isotope": "91Zr", "quadrupole_coupling_size_MHz": 16.6, "highest_NQR_line_MHz": 4.97}, "Zr2": {"Vzz_1e21_V_per_m2": 2.04, "asymmetry": 0.0, "isotope": "91Zr", "quadrupole_coupling_size_MHz": 8.69, "highest_NQR_line_MHz": 2.61}, "Ga": {"Vzz_1e21_V_per_m2": -16.7, "asymmetry": 0.0, "Vzz_axis": "along c", "isotope": "69Ga", "quadrupole_coupling_size_MHz": 68.9, "highest_NQR_line_MHz": 34.5}, "C": {"Vzz_1e21_V_per_m2": 0.22, "asymmetry": 0.0}, "N": {"Vzz_1e21_V_per_m2": -0.36, "asymmetry": 0.0, "isotope": "14N", "quadrupole_coupling_size_MHz": 0.177, "highest_NQR_line_MHz": 0.133}}}, "ground_state": {"method": "r²SCAN", "program": "dft", "energy_above_hull_meV_per_atom": 78, "magnetic_order": "none"}, "notes_on_the_results": {"notes": ["By Löwdin's projections, Ga's p orbital along the axis of Vzz holds 1.07 electrons, and the two across it 0.63 each on average. These counts move charge from anions to cations, so they compare only between sites with like neighbours, and to about 0.03 electron. In our tests such counts followed large changes of a gradient, but not always those of about 10%."]}, "run_times": {"this_property": ["r²SCAN single point with electric field gradients, 2 runs (8 atoms): 6 s (1,805 k-points) and 12 s (3,528 k-points) on 16 vCPUs (AMD EPYC).", "r²SCAN single point (8 atoms, 900 k-points): 17 s on 4 vCPUs (Intel Xeon).", "Together these used 5.9 vCPU-minutes."]}}